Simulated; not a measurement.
{"formula": "GeAs2Te4", "space_group": "R-3m", "property": "Seebeck coefficient against doping and temperature", "of": {"carriers": "holes"}, "method": {"name": "Boltzmann equation at a constant relaxation time, on r²SCAN's bands with spin–orbit coupling and without rVV10", "program": "The DFT code and BoltzTraP2 26.3.1", "known_error": "In our tests on six undoped semimetals at 300 K, it had the wrong sign in four, and missed the measured coefficients by 9 to 177 μV/K. In later tests with the DFT code on ScAs and WSi₂, whose bands overlap by over 1 eV, it had the right signs, and missed their small coefficients by up to 7 μV/K. In our tests on 18 doped crystals with gaps under 1 eV in r²SCAN, it missed 76 measured coefficients by 24 μV/K in the median, and nine in ten by under 100. Our checks add no k-points between the lines that a note describes, so a value can occasionally be off by several times what they show, above all where many bands cross near an edge, as in a supercell."}, "notes": ["The undoped values hang on the gap, and the coefficient above all on the assumption that electrons and holes have the same relaxation time.", "Each mass is that of one parabolic band with as many holes and the same conductivity or Seebeck coefficient. Those are of the holes alone, and count the undoped crystal's own among them.", "The values without an axis are for grains of all orientations side by side.", "While one sign of carrier conducts, the coefficient depends on how the relaxation time changes with energy, and not on its length. The second set of values has scattering in proportion to the density of states, which in doped crystals missed measurements by more, nearly always falling short, and sometimes had the wrong sign.", "The highest power factor is sought among the dopings of 10¹⁷ to 10²¹ per cm³ that give the coefficient the carriers' own sign, and leave the Fermi level within 0.5 eV of the gap.", "Doping only moves the Fermi level in the static crystal's bands, which is crude at 10²¹ per cm³. Phonon drag and polarons are left out, and whether the crystal can be so doped or so heated isn't calculated.", "The remaining notes are on the crystal's structure and ground state.", "The ground state's two gaps alone don't show whether spin–orbit coupling has inverted the bands.", "With spin–orbit coupling a gap in r²SCAN+rVV10 is usually too narrow, unless the bands are inverted, so it needn't be nearer the real one than the gap without."], "caution": "Some of these results are doubtful; see the notes after them.", "values": {"net_doping_per_cm3": [1e+18, 1e+19, 1e+20, 1e+21], "seebeck_coefficient_microvolt_per_K": {"300 K": [null, 212, 109, 44], "600 K": [null, null, 192, 76], "900 K": [null, null, 158, 112]}, "seebeck_coefficient_with_scattering_by_density_of_states_microvolt_per_K": {"300 K": [56, 122, 17, 21], "600 K": [null, null, 63, 24], "900 K": [null, null, null, 34]}, "seebeck_coefficient_by_axis_microvolt_per_K": {"a": {"300 K": [null, null, null, 45], "600 K": [null, null, null, 78], "900 K": [null, null, null, 112]}, "c": {"300 K": [304, 210, null, 40], "600 K": [157, 212, 183, 72], "900 K": [null, 93, 190, 109]}}, "conductivity_over_relaxation_time_1e18_per_ohm_m_s": {"300 K": [0.38, null, null, 93], "600 K": [3.3, null, null, 83], "900 K": [10, 10, null, 75]}, "conductivity_over_relaxation_time_by_axis_1e18_per_ohm_m_s": {"a": {"300 K": [0.39, null, null, 100], "600 K": [3.8, null, null, 90], "900 K": [12, 12, null, 81]}, "c": {"300 K": [0.34, 2.2, null, 78], "600 K": [2.2, 2.8, 12, 70], "900 K": [6.9, 7.1, 12, 64]}}, "undoped_seebeck_coefficient_microvolt_per_K": {"300 K": null, "600 K": null, "900 K": null}, "undoped_seebeck_coefficient_with_scattering_by_density_of_states_microvolt_per_K": {"300 K": -65, "600 K": null, "900 K": null}, "undoped_seebeck_coefficient_by_axis_microvolt_per_K": {"a": {"300 K": null, "600 K": null, "900 K": null}, "c": {"300 K": 230, "600 K": 148, "900 K": null}}, "undoped_conductivity_over_relaxation_time_1e18_per_ohm_m_s": {"300 K": 0.32, "600 K": 3.3, "900 K": 10}, "undoped_conductivity_over_relaxation_time_by_axis_1e18_per_ohm_m_s": {"a": {"300 K": 0.37, "600 K": 3.8, "900 K": 12}, "c": {"300 K": 0.21, "600 K": 2.2, "900 K": 6.9}}, "undoped_carriers_of_each_sign_per_cm3": {"300 K": 7.2e+17, "600 K": 1.1e+19, "900 K": 4.4e+19}, "fermi_level_below_the_valence_band_top_eV": {"300 K": [-0.04, 0.02, 0.12, 0.29], "600 K": [-0.05, -0.03, 0.08, 0.28], "900 K": [-0.06, -0.05, 0.02, 0.26]}, "conductivity_mass_in_electron_masses": {"300 K": [0.13, null, null, 0.3], "600 K": [0.19, null, null, 0.34], "900 K": [0.26, 0.26, null, 0.38]}, "seebeck_mass_in_electron_masses": {"300 K": [null, 0.51, 0.86, 1.5], "600 K": [null, null, 1.0, 1.3], "900 K": [null, null, 1.2, 1.4]}, "highest_power_factor_over_relaxation_time_1e10_W_per_m_K2_s": {"300 K": null, "600 K": null, "900 K": null}, "doping_at_that_power_factor_per_cm3": {"300 K": null, "600 K": null, "900 K": null}, "seebeck_coefficient_at_that_power_factor_microvolt_per_K": {"300 K": null, "600 K": null, "900 K": null}, "with_a_coefficient_of_at_least_100_microvolt_per_K": {"highest_power_factor_over_relaxation_time_1e10_W_per_m_K2_s": {"300 K": null}, "doping_at_that_power_factor_per_cm3": {"300 K": null}, "seebeck_coefficient_at_that_power_factor_microvolt_per_K": {"300 K": null}}, "gap_of_these_bands_eV": 0.09}, "structure": {"cell": {"a": 4.094, "c": 39.769}, "sites": [["Ge", "3a", 0, 0, 0], ["As", "6c", 0, 0, 0.4237], ["Te", "6c", 0, 0, 0.1295], ["Te", "6c", 0, 0, 0.2896]], "relaxed_in": "r²SCAN+rVV10", "starting_structure": "a calculated one from the Materials Project"}, "ground_state": {"method": "r²SCAN+rVV10", "program": "dft", "energy_above_hull_meV_per_atom": 22, "magnetic_order": "none"}, "notes_on_the_results": {"notes": ["The undoped crystal's own electrons and holes change the coefficient by 10 μV/K or more up to 10¹⁸ per cm³ at 300 K, up to 10¹⁹ at 600 K and up to 10²⁰ at 900 K, and the second set's often at heavier doping and lower temperature too. Those values, of which some even have their sign reversed, hang on the gap, and on giving electrons and holes the same relaxation time. r²SCAN usually makes a gap too narrow. HSE06 gives these bands a gap of 0.31 eV.", "The bands have a gap of 0.09 eV, against a gap of 0.26 eV without spin–orbit coupling. A narrow gap or an overlap can change much with the method, and these results with it.", "The sums count the calculated bands' states within 1.2 eV of the band edges, with BoltzTraP2's limit on the Fermi function's argument (fd._FD_XMAX) set to 60. For the second set, our script finds the mean squared velocity at each energy in bins of 0.005 meV, on up to eight randomly shifted k-meshes.", "BoltzTraP2 interpolated the bands from 5,098 k-points that symmetry leaves distinct, and misses further points near the edges by about 1 meV. The crystal's lattice planes lie up to 13.3 Å apart, so each k-point near a band edge was put on a line of 16 across the zone, at right angles to those planes. As a check, the sums were repeated with lines of half as many, and with a Fourier series that is smoother from one line to the next, and on a coarser mesh of the interpolated bands, each time with other random shifts. That changes the given tables of Seebeck coefficients and conductivities by 5% or less, with a coefficient's size taken as at least 86 μV/K and at most 500. Any that it changes by over 5%, or doesn't give, is null, as is an axis's coefficient wherever its conductivity is. So is any mass or power factor that rests on one, or itself changes by over 10%, or whose best doping isn't settled.", "The remaining notes are on the crystal's structure and ground state.", "In r²SCAN+rVV10, a gap as narrow as this crystal's is often half the real one, or less."]}, "run_times": {"this_property": ["r²SCAN single point, 2 runs (7 atoms): 7 s (64 k-points) and 8 s (256 k-points) on 4 vCPUs (AMD EPYC).", "r²SCAN single point with band energies, 5 runs (7 atoms, 128 k-points): from 8 s (bands at 11 k-points) to 15 s (bands at 90 k-points) on 4 vCPUs (AMD EPYC), summing to 53 s.", "r²SCAN+SOC single point with band energies, 4 runs (7 atoms, 98 k-points): from 8 s (bands at 30 k-points) to 37 s (bands at 206 k-points) on 16 vCPUs (AMD EPYC), summing to 1.8 min.", "r²SCAN+SOC single point with band energies, 18 runs (7 atoms, 98 k-points): from 3.1 min to 6.7 min (both of those: bands at 243 k-points) on 4 vCPUs (Intel Xeon), summing to 77 min.", "BoltzTraP2, band interpolation and Boltzmann transport, 2 runs (7 atoms, 9 bands, 5,098 irreducible k-points): 4.4 to 4.6 min each on 16 vCPUs (AMD EPYC).", "BoltzTraP2, band interpolation and Boltzmann transport, 2 runs (7 atoms, 9 bands): 1.7 min (2,566 irreducible k-points) and 4.2 min (5,098 irreducible k-points) on 4 vCPUs.", "Together these used 8.5 vCPU-hours."]}}